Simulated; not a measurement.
{"formula": "SrPd2Al3", "space_group": "Cmcm", "property": "optical response and colour of a metal", "method": {"name": "r²SCAN", "program": "dft", "known_error": "In our tests on 21 metals, its reflectance near 633 nm missed the measured one by 4 percentage points in the median, but by 19 to 28 in copper, TiN and AuAl₂, and in an earlier test by 38 in VN."}, "notes": ["The spectrum is that of independent particles, without local fields or spin–orbit coupling. The free electrons' damping isn't calculated, but taken as 0.1 eV. The transitions between bands are smeared by 0.1 eV, and their lifetimes, which would smooth peaks and dips, are left out.", "A reflectance is a flat surface's at normal incidence, and the colour is that of its mirror reflection in daylight. They and ε are means over polarisations. The film is free-standing and has that mean ε, and the sunlight is AM1.5G. The sphere is far smaller than the wavelength, and a value for a range is a mean over photon energy.", "The lowest plasmon is taken as the first energy at which ε₁ rises through zero with an ε₂ under 2, or under 5 if that zero is sharp. The strongest peak of energy loss can lie far higher. Over 8 eV ε₁ often grazes zero, so the plasmon can be many eV wide, and another zero could have counted. Its energy hasn't been tested against measurement."], "values": {"unscreened_plasma_energy_of_free_electrons_eV": 3.92, "least_unscreened_plasma_energy_over_polarisations_eV": 3.81, "polarisation_of_plasmon_and_onset": "none, as they are those of the mean ε", "lowest_plasmon_eV": 13.27, "interband_onset_eV": null, "reflectance_percent": {"450 nm": 48, "550 nm": 51, "633 nm": 50, "650 nm": 51}, "permittivity_at_633_nm": {"ε1": -1.2, "ε2": 14}, "interband_ε2": {"0.5 eV": 67, "0.75 eV": 52, "1 eV": 27, "1.25 eV": 17, "1.5 eV": 14, "2 eV": 14, "3 eV": 11, "5 eV": 5.8}, "plasmonic_quality_−ε1/ε2_at_633_nm": 0.08, "colour_CIELAB": {"L*": 76, "a*": 0, "b*": 2, "C*": 2}, "sunlight_absorbed_by_an_opaque_piece_percent": 42, "daylight_through_a_10_nm_film_percent": 33, "width_of_hyperbolic_range_eV": 0.0, "absorption_of_a_small_sphere_in_water_um2_per_um3": {"400 to 700 nm": 20, "700 to 1350 nm": 7.5}, "mean_interband_ε2_from_800_to_2500_nm": 33}, "structure": {"cell": {"a": 10.482, "b": 8.102, "c": 5.494}, "sites": [["Sr", "4c", 0, 0.156, 0.25], ["Pd", "8e", 0.2975, 0, 0], ["Al", "4c", 0, 0.5647, 0.25], ["Al", "8g", 0.1946, 0.7766, 0.25]], "relaxed_in": "r²SCAN", "starting_structure": "a calculated one from the Alexandria database"}, "ground_state": {"method": "r²SCAN", "program": "dft", "energy_above_hull_meV_per_atom": 6, "magnetic_order": "none"}, "notes_on_the_results": {"notes": ["The free electrons' plasma energy is 3.92 eV (3.9 along a, 4.1 along b and 3.8 along c). With the transitions between bands, the lowest plasmon lies at 13.27 eV, where the mean ε₁ rises through zero and ε₂, with the free electrons' part, is 1.0.", "The mean ε₂ of the transitions between bands is already over 1 at 0.3 eV, the lowest energy that is looked at, so no onset is given. A clear window, in which it stays under 1 just above the plasmon, is looked for only where the plasmon lies under 5 eV.", "At 633 nm, by axis, ε is −2.8 + 17i along a, −4.7 + 14i along b and 3.9 + 12i along c. Depending on the polarisation, it reflects 54% along a, 56% along b and 41% along c, a contrast of 14 points by the unrounded values.", "The absorption of a small sphere of it in water has no strong, clear peak between 0.5 and 5 eV, but rises to 85 μm² per μm³ by 5 eV. The sphere's plasmon needs ε₁ near −3.5 and a small ε₂.", "From 1.41 eV to 3.16 eV, ε₁ is negative for one polarisation and positive for another. But to count as hyperbolic it has to be larger in size than ε₂ in both, and no such range is 0.05 eV wide. Within that stretch it comes nearest at 2.80 eV, where ε is −2.3 + 10i along a, −4.8 + 9.9i along b and 6.5 + 13i along c."]}, "run_times": {"this_property": ["r²SCAN single point with independent-particle optics (12 atoms, 288 k-points, 144-point k-mesh for the optics, 155 bands, k·p interpolation between the k-points): 1.7 min on 4 vCPUs (AMD EPYC)."]}}